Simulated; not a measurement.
{"formula": "Sr2RhCuZn6", "space_group": "Fm-3m", "property": "orbital make-up of the electronic states", "method": {"name": "r²SCAN, with Löwdin's projections of the states", "program": "our DFT code", "known_error": "In our tests on 61 crystals, our DFT code and VASP agreed within 0.05 eV on a centre and 1 point on a share nine times in ten, but another choice of orbitals often changes a share by 10 to 60% of itself, and typically moves a centre by 0.1 eV, or by 0.3 for an early metal's d and 0.7 for a metal's p."}, "notes": ["Our DFT code projects the states on free atoms' orbitals, made orthogonal by Löwdin's method, and our own script averages over energy, so counts and shares are approximate.", "A shell's centre is the mean energy of the middle 80% of its filled states, over all its element's atoms, and its marks are the means around their 10% and 90% points. Its count includes its share of the bonds, so a formally empty shell has one too.", "In our tests against measurement (in arXiv:1505.05245 and arXiv:2007.11150), r²SCAN put the d states of Zn and Cd 1.6 to 3.2 eV too high.", "Energies are from the Fermi level, and states are counted down to −12 eV, or −17 for Zn 3d. A shell may have gaps between its marks, so its centre is a mean and needn't be a level. Weight in a distant band can pull a mark far out, and the centre too.", "Densities of states are of both spins, and are converged to about 5%, except beside narrow peaks and in dips. Those at the Fermi level are averaged over about 0.1 eV, so beside a steep edge they take in its tail.", "The empty d shell of Sr is projected on for the shares, and not for the counts.", "The d shell of Sr is wide enough to take in part of the neighbours' states, so its weight at the Fermi level can be too high."], "caution": "Some of these results are doubtful; see the notes after them.", "values": {"filled_shells": {"Rh 4d": {"electrons_per_atom": 8.9, "centre_eV": -2.76, "lower_mark_eV": -4.7, "upper_mark_eV": -1.9}, "Cu 3d": {"electrons_per_atom": 9.8, "centre_eV": -3.86, "lower_mark_eV": -4.7, "upper_mark_eV": -3.3}, "Zn 3d": {"electrons_per_atom": 10.0, "centre_eV": -7.39, "lower_mark_eV": -7.6, "upper_mark_eV": -7.2}}, "states_at_the_fermi_level_per_eV_per_atom": 0.3, "mean_states_per_eV_per_atom_in_ranges_from_the_fermi_level": {"−1.5 to 0 eV": 0.32, "−0.3 to 0 eV": 0.26, "0 to 0.3 eV": 0.39, "0 to 1.5 eV": 0.44}, "shares_at_the_fermi_level_percent": {"Sr 4d": 39, "Rh 4d": 15, "Cu 3d": 1, "Zn 3d": 1, "the rest": 44}, "states_at_the_fermi_level_per_eV_per_atom_of_its_element": {"Sr 4d": 0.59, "Rh 4d": 0.45, "Cu 3d": 0.042, "Zn 3d": 0.004}}, "structure": {"cell": {"a": 9.454}, "sites": [["Sr", "8c", 0.25, 0.25, 0.25], ["Rh", "4a", 0, 0, 0], ["Cu", "4b", 0.5, 0.5, 0.5], ["Zn", "24e", 0.254, 0, 0]], "relaxed_in": "r²SCAN", "starting_structure": "a calculated one from the Alexandria database"}, "ground_state": {"method": "r²SCAN", "program": "our DFT code", "energy_above_hull_meV_per_atom": 87, "magnetic_order": "none"}, "notes_on_the_results": {"notes": ["Within 1.5 eV of the Fermi level the density of states, per eV and atom and averaged over about 0.1 eV, is highest (0.82) at +0.55 eV. It stays above half of that from +0.18 to +0.78 eV. Within 1.5 eV of the Fermi level it is lowest (0.24) at −0.25 eV.", "The rest of the states lies in shells that aren't named, such as most elements' outer s, or in no orbital, as between the atoms. At the Fermi level it is so large that the named shells are a poor description. Most metals' empty p shells aren't projected on, so their neighbours' counts and shares take in part of that weight."]}, "run_times": {"this_property": ["Our DFT code, r²SCAN single point with density of states, 2 runs (10 atoms, 7×7×7 k-mesh, 12×12×12 k-mesh for the density of states): 47 to 50 s each on 4 vCPUs (Intel Xeon).", "Of these, the runs added for the analysis of the shells (methods run: r²SCAN) used 3.3 vCPU-minutes.", "Of these, the runs added for the analysis of the Fermi level (methods run: r²SCAN) used 3.1 vCPU-minutes.", "A calculation may also rest on runs that weren't added for it."]}}